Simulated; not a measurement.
{"formula": "CaAgInF6", "space_group": "P4_2nm", "property": "Pockels effect", "method": {"name": "r²SCAN perturbation theory for χ⁽²⁾, the Raman tensors, the Born charges and the vibrations at Γ, in a clamped cell at 0 K and at low optical frequency", "program": "The DFT code, with our own scripts for combining those by Veithen, Gonze and Ghosez's formula", "known_error": "In our tests on ten bulk crystals with gaps over 1.5 eV in r²SCAN, a main entry was typically 16% from the measured one and 0.6 to 1.3 times it, but three or four times off against films of AlN and GaN, and other entries were rougher."}, "notes": ["r is in Voigt's notation, with x, y and z along a, b and c. Symmetry gives the entries that aren't listed, and all change sign in the inverted crystal.", "Each largest value is over all polarisations of the light and directions of the field. The field's sense, which isn't given, is the one that makes r positive, and its parts' signs follow that.", "A field E changes the refractive index n by −n³rE/2.", "The remaining notes are on the crystal's structure and ground state.", "r²SCAN puts Cu's and Ag's filled d levels too high, so such a compound's gap is typically 1 to 2 eV too narrow, and can close."], "values": {"largest_r_pm_per_V": 0.53, "largest_n3r_pm_per_V": 1.81, "largest_n3r_over_the_permittivity_along_the_field_pm_per_V": 0.31, "of_the_largest_r": {"light_polarised": "at θ = 59° from z, at any φ", "field": "at θ = 58° from z and at the light's φ", "electrons_part_pm_per_V": 0.62, "ions_part_pm_per_V": -0.09, "clamped_permittivity_along_the_field": 6.55, "vibrations_that_give_most": [{"frequency_cm-1": 448, "part_pm_per_V": -0.19, "kinetic_energy": "88% on F and 12% on In"}, {"frequency_cm-1": 329, "part_pm_per_V": 0.16, "kinetic_energy": "84% on F and 13% on Ca"}, {"frequency_cm-1": 93, "part_pm_per_V": 0.15, "kinetic_energy": "57% on Ag and 32% on F"}]}, "of_the_largest_n3r_over_the_permittivity": {"light_polarised": "at θ = 90° from z, at any φ", "field": "along c", "refractive_index": 1.503, "r_pm_per_V": 0.51, "electrons_part_pm_per_V": 0.58, "ions_part_pm_per_V": -0.07, "clamped_permittivity_along_the_field": 5.47, "vibrations_that_give_most": [{"frequency_cm-1": 329, "part_pm_per_V": 0.55, "kinetic_energy": "84% on F and 13% on Ca"}, {"frequency_cm-1": 448, "part_pm_per_V": -0.37, "kinetic_energy": "88% on F and 12% on In"}]}, "r_pm_per_V": {"r13": 0.51, "r51": 0.5, "r33": -0.35}, "electrons_parts_pm_per_V": {"r13": 0.58, "r51": 0.56, "r33": -0.15}, "ions_parts_pm_per_V": {"r13": -0.07, "r51": -0.05, "r33": -0.21}, "refractive_indices_for_light_polarised": {"across c": 1.503, "along c": 1.532}}, "structure": {"cell": {"a": 5.205, "c": 10.516}, "sites": [["Ag", "2a", 0, 0, 0], ["Ca", "2a", 0, 0, 0.3303], ["In", "2a", 0, 0, 0.6659], ["F", "4c", 0.1777, 0.1777, 0.51], ["F", "4c", 0.1974, 0.1974, 0.8078], ["F", "4c", 0.2182, 0.2182, 0.179]], "relaxed_in": "r²SCAN", "starting_structure": "a calculated one from the Alexandria database"}, "ground_state": {"method": "r²SCAN", "program": "dft", "energy_above_hull_meV_per_atom": 37, "magnetic_order": "none"}, "notes_on_the_results": {"notes": ["The electrons' response keeps r²SCAN's own gap, which is about 2.5 eV on its k-mesh, though a mesh can miss the band edges. The cell is clamped, as above its acoustic resonances, so the part that a piezoelectric strain adds is left out.", "The product n³r is largest for about the same light and field as r."]}, "run_times": {"this_property": ["r²SCAN DFPT Raman tensors and χ⁽²⁾ with their ground state (18 atoms, 75 k-points, further k-points of its own for the field's response): 82 s on 16 vCPUs (AMD EPYC).", "r²SCAN DFPT Γ-point phonons, permittivity and Born charges with their ground state (18 atoms, 75 k-points, further k-points of its own for the field's response): 1.8 min on 16 vCPUs (AMD EPYC).", "Together these used 50 vCPU-minutes."]}}